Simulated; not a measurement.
{"formula": "La2Y2CSb2", "space_group": "I4/mmm", "property": "Mössbauer parameters", "of": {"nucleus": "121Sb"}, "method": {"name": "r²SCAN+rVV10", "program": "dft", "known_error": "In our tests its isomer shifts missed 16 measured ones by 0.5 mm/s on average, and its quadrupole couplings missed 83 measured ones of various elements, three of them Sb's, by 10% in the median."}, "notes": ["The parameters are for atoms at rest. Velocities are for the γ ray of 37.13 keV. The coupling is eQVzz, for the ground level's tabulated quadrupole moment Q of −543 mb (Stone, IAEA, INDC(NDS)-0833, 2021).", "The hyperfine field rests on the calculated magnetic order, leaves out its orbital and dipolar parts, and isn't given as a value. At Sb in Pd₂MnSb it was 15% too large (Phys. Rev. C 13, OSTI 7362589).", "The isomer shift is against InSb, from the density at the nucleus by a straight line that is fitted to the measured shifts of 16 sites. In our tests that line put InSb itself at +0.47 mm/s, and not at zero. How well it ranks similar crystals hasn't been tested.", "Spin–orbit coupling is left out, which can move the gradients at and beside Sb. In our tests it moved some heavy elements' by next to nothing, and Bi's in Bi₂Se₃ by over half.", "The gradients are those of the magnetic state, whose order, uneven filling of the orbitals or slight distortion can give a site a gradient or an asymmetry that the structure's symmetry forbids."], "caution": "The crystal's structure or ground state is in some doubt; see the notes after the results.", "values": {"sites": {"Sb": {"isomer_shift_mm_per_s": 1.62, "quadrupole_coupling_mm_per_s": 0.97, "Vzz_1e21_V_per_m2": -2.2, "asymmetry": 0, "Vzz_axis": "along c (towards a neighbouring La)", "contact_hyperfine_field_T": null}}}, "structure": {"cell": {"a": 4.819, "c": 16.535}, "sites": [["La", "4e", 0, 0, 0.1634], ["Y", "4c", 0, 0.5, 0], ["C", "2a", 0, 0, 0], ["Sb", "4e", 0, 0, 0.3661]], "relaxed_in": "r²SCAN+rVV10", "starting_structure": "a calculated one from the Alexandria database"}, "ground_state": {"method": "r²SCAN+rVV10", "program": "dft", "energy_above_hull_meV_per_atom": 0, "magnetic_order": "ferromagnetic", "kind_of_order_is_decided_in_this_method": false}, "notes_on_the_results": {"notes": ["At Sb the calculation gives a contact hyperfine field of −4.1 T, counted as positive along the crystal's net spin moment.", "By Löwdin's projections, Sb's valence shell holds 1.52 s and 3.91 p electrons, of which the p orbital along the axis of Vzz holds 1.32 electrons, and the two across it 1.29 each on average. These counts move charge from anions to cations, so they compare only between sites with like neighbours, and to about 0.03 electron. In our tests an imbalance of under 0.2 electron followed the gradient poorly. In a few test crystals an s electron was worth about −19 mm/s of shift, and a p electron +1.", "The remaining notes are on the crystal's structure and ground state.", "The magnetic order is undecided, since the lowest states are too close to rank with confidence. DFT often gives a metal weak moments that the real one lacks, so this one's may not be real."]}, "run_times": {"this_property": ["r²SCAN+rVV10 single point with electric field gradients, 2 runs (7 atoms, spin-polarised): 33 s (1,125 k-points) and 65 s (2,304 k-points) on 16 vCPUs (AMD EPYC).", "r²SCAN+rVV10 single point (7 atoms, 512 k-points, spin-polarised): 35 s on 16 vCPUs (AMD EPYC).", "Together these used 35 vCPU-minutes."]}}